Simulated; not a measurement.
{"formula": "Y2Ru2Ir3B4", "space_group": "Fmmm", "property": "Mössbauer parameters", "of": {"nucleus": "193Ir"}, "method": {"name": "r²SCAN", "program": "dft", "known_error": "These runs use's own PAW data, which differ from the ground state's."}, "notes": ["Spin–orbit coupling is left out, which can move the gradients at and beside Ir. In our tests it moved some heavy elements' by next to nothing, and Bi's in Bi₂Se₃ by over half."], "structure": {"cell": {"a": 5.461, "b": 9.619, "c": 11.492}, "sites": [["Y", "8i", 0, 0, 0.3617], ["Ru", "8e", 0.25, 0.25, 0], ["Ir", "4a", 0, 0, 0], ["Ir", "8f", 0.25, 0.25, 0.25], ["B", "16m", 0, 0.1596, 0.1309]], "relaxed_in": "r²SCAN", "starting_structure": "a calculated one from the Open Quantum Materials Database"}, "values": {"sites": {"Ir1": {"isomer_shift_mm_per_s": 0.75, "quadrupole_splitting_mm_per_s": 3.2, "Vzz_1e21_V_per_m2": 20.8, "asymmetry": 0.06, "Vzz_axis": "along a"}, "Ir2": {"isomer_shift_mm_per_s": 0.97, "quadrupole_splitting_mm_per_s": 4.07, "Vzz_1e21_V_per_m2": 26.4, "asymmetry": 0.07, "Vzz_axis": "along b"}}, "mean_isomer_shift_mm_per_s": 0.89}, "ground_state": {"method": "r²SCAN", "program": "dft", "energy_above_hull_meV_per_atom": 0, "magnetic_order": "none"}, "notes_on_the_results": {"notes": ["The parameters are for atoms at rest. Velocities are for the γ ray of 73 keV. The splitting has the sign of eQVzz, for the ground level's tabulated quadrupole moment Q of +751 mb (Stone, IAEA, INDC(NDS)-0833, 2021). A site's number counts its element's sites in the structure's order.", "By Löwdin's projections in the DFT code, Ir1's d orbitals hold 7.82 electrons, and dxy + dx²−y² − (dxz + dyz)/2 − dz² is −0.27, with z along the axis of Vzz; Ir2's d orbitals hold 7.84 electrons, and dxy + dx²−y² − (dxz + dyz)/2 − dz² is −0.32, with z along the axis of Vzz. These counts move charge from anions to cations, so they compare only between sites with like neighbours, and to about 0.03 electron. A positive imbalance makes Vzz more positive, but uneven p orbitals, which aren't counted, often outweigh it.", "The isomer shift is against Ir metal, from the density at the nucleus by a straight line that is fitted to the measured shifts of 7 sites. So few sites make the known error itself unsure, and five of them are complex ions, which we calculated in salts of our own choice."]}, "run_times": {"this_property": ["r²SCAN single point with electric field gradients (11 atoms, 1,372 k-points): 78 s on 4 vCPUs (Intel Xeon).", "r²SCAN single point with electric field gradients on a coarser k-mesh as a check (11 atoms, 9×9×9 k-mesh): 52 s on 4 vCPUs (Intel Xeon).", "r²SCAN single point (11 atoms, 9×9×9 k-mesh): 12 s on 16 vCPUs (AMD EPYC).", "Together these used 12 vCPU-minutes."]}}